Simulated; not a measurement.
{"formula": "C7H3AgN2O6", "space_group": "P2_1/c", "property": "relaxed structure and formation energy", "method": {"name": "r²SCAN+rVV10", "program": "dft", "known_error": "On molecular and organic crystals with hydrogen in our tests, none with a Hubbard U, it put 14 formation energies 0.1 eV per atom below their measured enthalpies, and made volumes 5% too small, on average. Its competing phases and elements may have used any of our builds. Put on one zero, their energies agreed within 0.13 meV per atom in nine of ten, but about one magnetic run in fifty ended in another state."}, "notes": ["The hull is built from a list of measured and predicted phases of these elements, in the same method. Most of those were relaxed by a learned potential and then loosely by DFT, which in a few left the potential's cell as it was.", "In our tests the cohesive energies of 22 transition metals missed by 0.4 eV per atom on average, and a compound carries its elements' errors in proportion.", "An organic compound can lie far above the hull and still keep, since its bonds change only over high barriers.", "The groups are judged by their atoms' distances, and leave out bonds to metals.", "A label such as C1 counts that element's sites, in the structure's order.", "The formation energy is relative to fcc Ag, graphite, O₂ molecules, N₂ molecules and H₂ molecules.", "Our list of phases has no other structure of this formula, so none was compared.", "r²SCAN+rVV10 puts Cu's and Ag's filled d levels too high, so such a compound's gap is typically 0.6 to 1.1 eV too narrow, and can close."], "values": {"formation_energy_eV_per_atom": -0.241, "energy_above_hull_meV_per_atom": 531, "cohesive_energy_eV_per_atom": 5.02, "band_gap_eV": 1.16, "gap_is_direct": true, "least_direct_gap_eV": 1.16, "density_g_per_cm3": 2.7, "volume_Å3_per_atom": 10.32, "magnetic_order": "none", "covalent_groups_of_non_metals_per_formula_unit": {"C7H3N2O6": 1}, "dimensions_of_bonding": 1, "is_polar": false, "nearest_neighbours_Å": {"C–H": 1.08, "O–N": 1.22, "C–O": 1.25, "C–C": 1.38, "Ag–O": 2.19}, "neighbours": {"Ag": "6 O (2 at 2.19 to 2.22 and 4 at 2.64 to 2.94 Å, the nearest two 165° apart) and 1 Ag at 2.80 Å [1 more O at 3.06 Å]", "C1 and C7": "2 C at 1.38 to 1.39 Å and 1 N at 1.46 Å", "C2": "2 O at 1.25 and 1.26 Å (127° apart) and 1 C at 1.50 Å", "C3, C4 and C5": "1 H at 1.08 Å and 2 C at 1.38 to 1.39 Å (C–C–C 116 to 120°)", "C6": "3 C (2 at 1.39 and 1 at 1.50 Å)", "O1, O4 and O6": "1 N at 1.22 to 1.23 Å and 1 Ag at 2.74 to 2.94 Å (N–O–Ag 112 to 126°)", "O2": "1 N at 1.22 Å", "O3": "1 C at 1.25 Å and 1 Ag at 2.19 Å (C–O–Ag 129°)", "O5": "1 C at 1.26 Å and 2 Ag at 2.22 and 2.64 Å", "N1 and N2": "2 O at 1.22 to 1.23 Å (124° apart) and 1 C at 1.46 Å", "H1, H2 and H3": "1 C at 1.08 Å"}, "shortest_distances_of_other_pairs_Å": {"Ag–C": 3.03}, "lowest_mixture_of_other_formulas": [{"formula": "C3H3O3N3", "space_group": "C2/c", "share_of_atoms": 0.368, "formation_energy_eV_per_atom": -0.711, "structure_is_from": "the Materials Project"}, {"formula": "CO2", "space_group": "Pa-3", "share_of_atoms": 0.276, "formation_energy_eV_per_atom": -1.384, "structure_is_from": "the Materials Project"}, {"formula": "C", "share_of_atoms": 0.171}, {"formula": "NH4HCO3", "space_group": "Pccn", "share_of_atoms": 0.132, "formation_energy_eV_per_atom": -0.965, "structure_is_from": "the Materials Project"}, {"formula": "Ag", "share_of_atoms": 0.053}], "energy_above_that_mixture_meV_per_atom": 531}, "structure": {"cell": {"a": 5.401, "b": 9.082, "c": 16.032, "beta": 94.17}, "sites": [["Ag", "4e", 0.186, 0.0882, 0.4698], ["C", "4e", 0.2201, 0.5117, 0.6753], ["C", "4e", 0.3108, 0.5434, 0.1411], ["C", "4e", 0.3432, 0.6373, 0.2876], ["C", "4e", 0.3251, 0.0622, 0.111], ["C", "4e", 0.3228, 0.5113, 0.7573], ["C", "4e", 0.4531, 0.5613, 0.2247], ["C", "4e", 0.4565, 0.6376, 0.368], ["O", "4e", 0.0821, 0.1061, 0.9189], ["O", "4e", 0.1081, 0.1543, 0.7877], ["O", "4e", 0.0985, 0.5997, 0.1344], ["O", "4e", 0.1263, 0.7339, 0.9156], ["O", "4e", 0.4129, 0.0312, 0.5866], ["O", "4e", 0.4352, 0.7131, 0.5048], ["N", "4e", -0.0057, 0.5972, 0.6549], ["N", "4e", 0.3313, 0.7113, 0.4344], ["H", "4e", 0.1651, 0.6899, 0.2741], ["H", "4e", 0.2423, 0.0598, 0.0477], ["H", "4e", 0.2322, 0.5688, 0.8057]], "relaxed_in": "r²SCAN+rVV10", "before_relaxation": {"source": "a measured one from the Crystallography Open Database", "space_group": "P2_1/c", "cell": {"a": 5.428, "b": 9.747, "c": 16.115, "beta": 94.34}, "sites": [["Ag", "4e", 0.192, 0.0784, 0.4685], ["C", "4e", 0.235, 0.514, 0.673], ["C", "4e", 0.297, 0.5395, 0.1418], ["C", "4e", 0.337, 0.6302, 0.2882], ["C", "4e", 0.338, 0.0597, 0.1111], ["C", "4e", 0.345, 0.5171, 0.7548], ["C", "4e", 0.438, 0.5565, 0.2272], ["C", "4e", 0.451, 0.634, 0.367], ["O", "4e", 0.066, 0.099, 0.9212], ["O", "4e", 0.082, 0.1523, 0.7903], ["O", "4e", 0.088, 0.5906, 0.1352], ["O", "4e", 0.136, 0.733, 0.9134], ["O", "4e", 0.401, 0.0267, 0.5879], ["O", "4e", 0.443, 0.7139, 0.5021], ["N", "4e", 0.014, 0.5975, 0.6526], ["N", "4e", 0.335, 0.7095, 0.432], ["H", "4e", 0.187, 0.679, 0.276], ["H", "4e", 0.265, 0.06, 0.056], ["H", "4e", 0.273, 0.568, 0.797]]}}, "measured": ["Measured at 295 K: a = 5.428 Å, b = 9.747 Å, c = 16.115 Å and β = 94.34° (Acta Crystallographica C, 1996; COD 2005592). The relaxed volume is 7.7% smaller. In the measured cell, the relaxed fractional coordinates put every atom but H within 0.16 Å of its measured place, and every H within 0.28 Å. A measured place of H is often rough, above all where it was found with X-rays, which hardly see H and put it too near the atom that it is bonded to."], "notes_on_the_results": {"notes": ["DFT reaches this structure both by itself and after a learned potential has taken the relaxation's first steps. No distortion of lower symmetry was looked for, except any that an order of spins or orbitals brings, so the crystal may be unstable against one.", "Its volume ends 8% smaller and its cell's b ends 7% shorter than in the measured structure from which it began. The calculation leaves out thermal and zero-point expansion.", "Through its 6 O, Ag shares an edge with 1 Ag. That count leaves out C and N.", "The strongest bonds, judged by their lengths, form chains, and the shortest contact between those is O–H at 2.22 Å. Between atoms other than H it is Ag–O at 2.74 Å.", "No lower state came from starting with parallel or opposed spins.", "The band gap is direct, at the zone-boundary point k = (0.5, 0, 0). The valence bands are as high at the zone-boundary point k = (0.5, 0.5, 0), to within 0.01 eV. Here k is in the reciprocal axes of the conventional cell."]}, "run_times": {"relaxation_and_ground_state": ["The learned potential PET-MAD, first guess at the structure, which DFT may not use (76 atoms): 43 s on 4 vCPUs (AMD EPYC).", "r²SCAN+rVV10 single point, 4 runs (76 atoms, 12 k-points): from 8 s (light settings) to 22 s (spin-polarised, light settings) on 16 vCPUs (AMD EPYC), summing to 69 s.", "r²SCAN+rVV10 relaxation, 5 runs (76 atoms): from 19 s (16 k-points, 2 steps) to 30 s (12 k-points, 12 steps) on 16 vCPUs (AMD EPYC), summing to 2.1 min.", "r²SCAN+rVV10 single point with band energies, 3 runs (76 atoms, 16 k-points): from 17 s (bands at 10 k-points) to 35 s (bands at 63 k-points) on 16 vCPUs (AMD EPYC), summing to 77 s.", "Together these used 76 vCPU-minutes."]}}